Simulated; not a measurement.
{"formula": "C36H30Br2MnO2P2", "space_group": "P1", "property": "band gap", "method": {"name": "HSE06, without phonons or spin–orbit coupling", "program": "dft"}, "notes": ["The least direct gap is taken within one spin.", "Excitations within a partly filled d shell can absorb light far below this gap.", "Coordinates of k are in the reciprocal axes of the conventional cell.", "The remaining notes are on the crystal's structure and ground state.", "r²SCAN+rVV10 can choose the wrong magnetic order, or give one to a crystal that really has none."], "caution": "The crystal's structure or ground state is in some doubt; see the notes after the results.", "values": {"band_gap_eV": 4.18, "gap_type": "between opposite spins", "valence_top_at": "zone-boundary point k = (0, 0.5, 0)", "conduction_bottom_at": "zone-boundary point k = (0.5, 0, 0)", "least_direct_gap_eV": 4.21, "least_direct_gap_at": "zone-boundary point k = (0.5, 0, 0)"}, "structure": {"cell": {"a": 9.841, "b": 9.89, "c": 10.503, "alpha": 65.22, "beta": 62.78, "gamma": 88.62}, "sites": [["Mn", "1a", 0.0014, 0.0016, 0.0027], ["H", "1a", 0.0116, 0.7493, 0.852], ["H", "1a", 0.016, 0.6155, 0.4692], ["H", "1a", 0.06, 0.1557, 0.5597], ["H", "1a", 0.125, 0.6913, 0.1785], ["H", "1a", 0.1608, 0.23, 0.2709], ["H", "1a", 0.197, 0.4993, 0.0799], ["H", "1a", 0.1579, 0.9046, 0.2771], ["H", "1a", 0.1629, 0.964, 0.4815], ["H", "1a", 0.2469, 0.3483, 0.7133], ["H", "1a", 0.2793, 0.7296, 0.8005], ["H", "1a", 0.2955, 0.2295, 0.0437], ["H", "1a", 0.4001, 0.5314, 0.7249], ["H", "1a", 0.3388, 0.2433, 0.5285], ["H", "1a", 0.3815, 0.8218, 0.1141], ["H", "1a", 0.3781, 0.5198, 0.3583], ["H", "1a", 0.3988, 0.9573, 0.5113], ["H", "1a", 0.4331, 0.2463, 0.1877], ["H", "1a", 0.4478, 0.2639, 0.7661], ["H", "1a", 0.5182, 0.5573, 0.0631], ["H", "1a", 0.5313, 0.5845, 0.8148], ["H", "1a", 0.5635, 0.1283, 0.5296], ["H", "1a", 0.6255, 0.877, 0.346], ["H", "1a", 0.69, 0.82, 0.5557], ["H", "1a", 0.7199, 0.2903, 0.0552], ["H", "1a", 0.7349, 0.3195, 0.6275], ["H", "1a", 0.8203, 0.9977, 0.8017], ["H", "1a", 0.8318, 0.025, 0.5502], ["H", "1a", 0.8317, 0.288, 0.3542], ["H", "1a", 0.8728, 0.5632, 0.1827], ["H", "1a", 0.861, 0.5743, 0.8263], ["C", "1a", 0.0305, 0.3801, 0.5323], ["C", "1a", 0.0447, 0.4499, 0.7684], ["C", "1a", 0.0482, 0.5312, 0.4256], ["C", "1a", 0.0629, 0.6622, 0.8199], ["C", "1a", 0.073, 0.2722, 0.4757], ["C", "1a", 0.1093, 0.5739, 0.2628], ["C", "1a", 0.1323, 0.3151, 0.3132], ["C", "1a", 0.151, 0.4659, 0.2068], ["C", "1a", 0.1964, 0.4376, 0.7412], ["C", "1a", 0.2143, 0.6506, 0.7912], ["C", "1a", 0.2814, 0.5394, 0.7502], ["C", "1a", 0.2585, 0.8944, 0.2952], ["C", "1a", 0.263, 0.9309, 0.4075], ["C", "1a", 0.3847, 0.8479, 0.2033], ["C", "1a", 0.3953, 0.9262, 0.4251], ["C", "1a", 0.4221, 0.2543, 0.9845], ["C", "1a", 0.4555, 0.3139, 0.4517], ["C", "1a", 0.4779, 0.469, 0.3558], ["C", "1a", 0.4989, 0.2628, 0.065], ["C", "1a", 0.5073, 0.2744, 0.8273], ["C", "1a", 0.5152, 0.838, 0.2246], ["C", "1a", 0.5215, 0.8797, 0.3341], ["C", "1a", 0.5824, 0.2488, 0.4521], ["C", "1a", 0.5853, 0.661, 0.952], ["C", "1a", 0.5925, 0.6769, 0.8111], ["C", "1a", 0.6289, 0.5589, 0.2581], ["C", "1a", 0.6608, 0.2888, 0.99], ["C", "1a", 0.6677, 0.7764, 0.9487], ["C", "1a", 0.6692, 0.3038, 0.75], ["C", "1a", 0.6812, 0.8077, 0.6669], ["C", "1a", 0.7325, 0.3384, 0.3555], ["C", "1a", 0.7556, 0.9087, 0.8039], ["C", "1a", 0.7621, 0.9238, 0.6636], ["C", "1a", 0.7465, 0.3104, 0.8313], ["C", "1a", 0.7561, 0.493, 0.2581], ["C", "1a", 0.9781, 0.5635, 0.8063], ["P", "1a", 0.6703, 0.7588, 0.125], ["P", "1a", 0.9516, 0.317, 0.744], ["O", "1a", 0.8284, 0.8316, 0.0817], ["O", "1a", 0.9858, 0.1607, 0.8139], ["Br", "1a", 0.2686, 0.959, 0.8758], ["Br", "1a", 0.9359, 0.0799, 0.2139]], "relaxed_in": "r²SCAN+rVV10", "starting_structure": "a measured one from the Crystallography Open Database"}, "ground_state": {"method": "r²SCAN+rVV10", "program": "dft", "energy_above_hull_meV_per_atom": 155, "band_gap_eV": 2.97, "magnetic_order": "ferromagnetic", "kind_of_order_is_decided_in_this_method": false}, "notes_on_the_results": {"notes": ["The valence top is in the majority spin, and the conduction bottom in the other.", "The remaining notes are on the crystal's structure and ground state.", "Its volume ends 5% smaller than in the measured structure from which it began. The calculation leaves out thermal and zero-point expansion.", "The magnetic order is undecided, since the lowest states are too close to rank with confidence. The spins lie 9.8 Å or more apart and hardly couple, so they would be paramagnetic at all but the lowest temperatures."], "on_the_method": {"known_error": "We have no test on such salts of divalent manganese, and in our tests on ten ionic halides without moments, to which it gave 4 to 6 eV, HSE06 was 1.1 to 2.6 eV narrower than the measured band gap."}}, "run_times": {"this_property": ["HSE06 single point with band energies (73 atoms, 12 k-points, bands at 6 k-points, spin-polarised): 1.7 min on 32 vCPUs (AMD EPYC)."]}}